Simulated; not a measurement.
{"formula": "GaSnMoO6", "space_group": "P4_2nm", "property": "refractive index and optical absorption", "method": {"name": "r²SCAN+U by independent particles, moved to HSE06's gap, without excitons, local fields, phonons or spin–orbit coupling", "program": "dft", "known_error": "We have no test on magnets, and in our tests on 54 other crystals with direct gaps over 1.2 eV, it missed the refractive index measured below the gap by 3% on average."}, "notes": ["Those differ slightly, which adds to the error of any difference between the runs, and can by itself fail a check.", "In a magnet one shift for all transitions is crude, and those within an ion's own shell, which colour many such crystals, are missing.", "Spin–orbit coupling, which is left out, may change the gap and this spectrum.", "The onsets share the error of HSE06's gap. In our one test on a magnet of a 4d or 5d metal HSE06's gap was about 2 eV wider than the measured one, and in 44 magnetic insulators of 3d metals it missed by 0.7 eV on average.", "Coordinates of k are in the reciprocal axes of the conventional cell.", "The remaining notes are on the crystal's structure and ground state.", "The gap in r²SCAN+U may be too narrow, but a U on Mo or W can also open a gap in a crystal that is really a metal.", "r²SCAN+U can choose the wrong magnetic order, or give one to a crystal that really has none.", "A U can give moments to a compound with one d electron that really has none, as it does the metal SrVO₃, and VO₂, whose ions really pair."], "caution": "Some of these results are doubtful; see the notes after them.", "values": {"refractive_index_at_long_wavelengths": 2.3, "electronic_permittivity": 5.3, "refractive_index_at_589_nm": 2.44, "refractive_index_at_589_nm_by_polarisation": {"across c": 2.4, "along c": 2.53}, "birefringence_at_long_wavelengths": 0.119, "birefringence_at_589_nm": 0.137, "abbe_number": null, "onset_of_direct_absorption_at_1_per_μm_eV": 3.2, "onset_above_band_gap_eV": 0.88, "onset_of_direct_absorption_at_10_per_μm_eV": 3.44, "direct_absorption_at_589_nm_per_μm": 0, "efficiency_of_an_ideal_solar_cell_0.5_μm_thick_by_direct_absorption_percent": 6.0}, "structure": {"cell": {"a": 4.612, "c": 9.358}, "sites": [["Ga", "2a", 0, 0, 0], ["Sn", "2a", 0, 0, 0.334], ["Mo", "2a", 0, 0, 0.6672], ["O", "4c", 0.1885, 0.1885, 0.8338], ["O", "4c", 0.1989, 0.1989, 0.5057], ["O", "4c", 0.2032, 0.2032, 0.163]], "relaxed_in": "r²SCAN+U (U = 2.7 eV on Mo)", "starting_structure": "a calculated one from the Alexandria database"}, "ground_state": {"method": "r²SCAN+U", "program": "dft", "energy_above_hull_meV_per_atom": 14, "magnetic_order": "antiferromagnetic"}, "notes_on_the_results": {"notes": ["Every transition is moved up by 0.31 eV, which makes the least direct gap 2.36 eV, as in HSE06. The band gap in HSE06 is 2.32 eV, and without phonons nothing is absorbed between the two.", "The transition across r²SCAN+U's least direct gap, at a point near k = (0.31, 0.31, 0), is weak: its Kane energy 2|p|²/m is 0.02 eV, as a mean over polarisations (0.00 across c and 0.05 along c). No transition at that point up to 3.0 eV higher has a mean Kane energy of 1 eV.", "Direct absorption that is under 1 per μm, but can still matter in a thick piece, begins at the least direct gap of 2.36 eV.", "Up to 9 eV, the mean ε₂, smoothed, has a peak of 7.7 at 4.0 eV.", "The mean index rises by 0.1307 from 656 to 486 nm, for an Abbe number of 11.1, which doesn't count, since the crystal absorbs at or near those wavelengths.", "Sunlight (AM1.5G) offers 8.6 mA/cm² above the band gap of 2.32 eV, of which a film 500 nm thick on a mirror, with no reflection at its front, absorbs 3.3. With only the radiative loss of a perfect absorber with that gap, a film's efficiency would be 6.0%.", "HSE06 can hold up moments and open a false gap in a compound of a 4d or 5d metal that is really a metal, as many ruthenates and molybdates are."]}, "run_times": {"this_property": ["HSE06 single point with band energies (18 atoms, 75 k-points, bands at 9 k-points, spin-polarised): 1.7 min on 16 vCPUs (AMD EPYC).", "PBEsol+U single point, 2 runs (18 atoms, 16 k-points, spin-polarised): 12 to 13 s each on 4 vCPUs (AMD EPYC).", "PBEsol+U search for the lowest filling of the orbitals (18 atoms, 16 k-points, spin-polarised, light settings): 50 s on 4 vCPUs (AMD EPYC).", "HSE06 single point with band energies (18 atoms, 75 k-points, bands at 13 k-points, spin-polarised): 8.8 min on 16 vCPUs (AMD EPYC).", "r²SCAN+U single point with independent-particle optics, 2 runs (18 atoms, 192 k-points, spin-polarised): 49 s (1 k-point for the optics, 35 empty bands) and 14 min (57 empty bands) on 16 vCPUs (AMD EPYC).", "Together these used 7.0 vCPU-hours."]}}